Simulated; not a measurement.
{"formula": "Na3CuSb3", "space_group": "C2/m", "property": "relaxed structure and formation energy", "method": {"name": "r²SCAN+rVV10", "program": "dft"}, "notes": ["A learned potential took the relaxation's first steps, and DFT finished it. No distortion of lower symmetry was looked for, except any that an order of spins or orbitals brings, so the crystal may be unstable against one.", "The values with spin–orbit coupling rest on a further run, with no atom moved. All the others leave it out.", "The hull is built from a list of measured and predicted phases of these elements, in the same method. Most of those were relaxed by a learned potential and then loosely by DFT, which in a few left the potential's cell as it was.", "In our tests the cohesive energies of 22 transition metals missed by 0.4 eV per atom on average, and a compound carries its elements' errors in proportion.", "The states at the Fermi level are averaged over about 0.1 eV.", "A label such as Na1 counts that element's sites, in the structure's order.", "The formation energy is relative to bcc Na, fcc Cu and rhombohedral Sb.", "Our list of phases has no other structure of this formula, so none was compared."], "structure": {"cell": {"a": 11.144, "b": 4.638, "c": 14.754, "beta": 110.53}, "sites": [["Na", "4i", 0.0237, 0, 0.3814], ["Na", "4i", 0.0906, 0, 0.9136], ["Na", "4i", 0.2494, 0, 0.233], ["Cu", "4i", 0.256, 0, 0.5974], ["Sb", "4i", 0.3617, 0, 0.4582], ["Sb", "4i", 0.3803, 0, 0.9222], ["Sb", "4i", 0.4538, 0, 0.7564]], "relaxed_in": "r²SCAN+rVV10", "before_relaxation": {"source": "a calculated one from the Alexandria database", "space_group": "C2/m", "cell": {"a": 11.301, "b": 4.7, "c": 15.01, "beta": 110.29}, "sites": [["Na", "4i", 0.0227, 0, 0.3809], ["Na", "4i", 0.0904, 0, 0.9126], ["Na", "4i", 0.2498, 0, 0.2352], ["Cu", "4i", 0.2553, 0, 0.5994], ["Sb", "4i", 0.3607, 0, 0.4607], ["Sb", "4i", 0.3816, 0, 0.9221], ["Sb", "4i", 0.4533, 0, 0.756]]}}, "values": {"formation_energy_eV_per_atom": -0.346, "energy_above_hull_meV_per_atom": 28, "cohesive_energy_eV_per_atom": 2.62, "band_gap_eV": 0.0, "states_at_fermi_level_per_eV_per_atom": 0.23, "unenhanced_sommerfeld_coefficient_mJ_per_K2_per_mol_of_atoms": 0.55, "density_g_per_cm3": 4.63, "volume_Å3_per_atom": 25.5, "magnetic_order": "none", "formation_energy_with_spin_orbit_eV_per_atom": -0.348, "band_gap_with_spin_orbit_eV": 0.0, "states_at_fermi_level_with_spin_orbit_per_eV_per_atom": 0.23, "dimensions_of_bonding": 3, "is_polar": false, "nearest_neighbours_Å": {"Cu–Sb": 2.6, "Sb–Sb": 2.84, "Na–Sb": 3.11}, "neighbours": {"Na1": "7 Sb at 3.15 to 3.53 Å, 4 Cu (1 at 3.24, 2 at 3.31 and 1 at 3.33 Å) and 4 Na (1 at 3.72, 2 at 3.85 and 1 at 3.87 Å)", "Na2": "7 Sb at 3.19 to 3.33 Å and 5 Na at 3.65 to 4.08 Å", "Na3": "6 Sb at 3.11 to 3.28 Å, 2 Cu at 3.43 Å and 6 Na at 3.65 to 3.99 Å", "Cu": "4 Sb (1 at 2.60, 2 at 2.65 and 1 at 2.70 Å) and 6 Na at 3.24 to 3.43 Å", "Sb1": "3 Cu (2 at 2.65 and 1 at 2.70 Å), 1 Sb at 2.89 Å and 6 Na at 3.11 to 3.53 Å", "Sb2": "2 Sb at 2.84 Å (103° apart) and 7 Na at 3.19 to 3.33 Å", "Sb3": "1 Cu at 2.60 Å, 1 Sb at 2.84 Å and 7 Na (2 at 3.15, 3 at 3.26 and 2 at 3.28 Å)"}, "shortest_distances_of_other_pairs_Å": {"Cu–Cu": 3.66}, "lowest_mixture_of_other_formulas": [{"formula": "NaSb", "space_group": "P2_1/c", "share_of_atoms": 0.857, "formation_energy_eV_per_atom": -0.437, "structure_is_from": "the Materials Project"}, {"formula": "Cu", "share_of_atoms": 0.143}], "energy_above_that_mixture_meV_per_atom": 28}, "notes_on_the_results": {"notes": ["The relaxed crystal is itself among the listed phases, one from Alexandria.", "No moments survive from a start with parallel spins.", "Its electrons could fill whole bands, but these overlap the next by at least 1.72 eV."], "on_the_method": {"known_error": "On compounds with a large volume per atom in our tests, it missed measured formation enthalpies by 0.06 eV per atom and volumes by 1.7% on average. Its competing phases and elements may have used any of our builds. Put on one zero, their energies agreed within 0.13 meV per atom in nine of ten, but about one magnetic run in fifty ended in another state."}}, "run_times": {"relaxation_and_ground_state": ["The learned potential PET-MAD, first guess at the structure, which DFT may not use (14 atoms): 15 s on 4 vCPUs (AMD EPYC).", "r²SCAN+rVV10 single point, 4 runs (14 atoms): from 7 s (36 k-points, spin-polarised) to 24 s (288 k-points) on 16 vCPUs (Intel Xeon), summing to 63 s.", "r²SCAN+rVV10 relaxation (14 atoms, 120 k-points, 6 steps): 10 s on 16 vCPUs (AMD EPYC).", "r²SCAN+rVV10 single point with band energies (14 atoms, 144 k-points, bands at 215 k-points): 28 s on 16 vCPUs (Intel Xeon).", "r²SCAN+rVV10 single point with density of states (14 atoms, 64 k-points, 512-point k-mesh for the density of states): 18 s on 16 vCPUs (Intel Xeon).", "r²SCAN+rVV10+SOC single point with density of states (14 atoms, 64 k-points, 512-point k-mesh for the density of states): 49 s on 16 vCPUs (Intel Xeon).", "Together these used 46 vCPU-minutes."]}}